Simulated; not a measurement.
{"title": "First ligand exchange, on Si(100)-(2×1), with one NH₂ and one H on each dimer, and every NH₂ on the same side of the row: MgCp₂ binds at N–H and loses Cp as CpH", "sort": "first ligand exchange", "process": "Steps of this sort occur in a precursor's half-cycle of atomic layer deposition. These molecules and this surface are one of many combinations that were calculated for comparison, and need not be a working process.", "equation": "N–H* + MgCp₂ → N–Mg(C₅H₅)* + CpH", "notation": "A star marks what is bound to the surface. Cp is cyclopentadienyl.", "surface": "Si(100)-(2×1), with one NH₂ and one H on each dimer, and every NH₂ on the same side of the row", "molecules": ["MgCp₂, bis(cyclopentadienyl)magnesium", "CpH, cyclopentadiene"], "series": [{"series": "on several surfaces: MgCp₂ binds at X–H and loses Cp as CpH", "what_changes": "the surface", "here": "Si(100)-(2×1), with one NH₂ and one H on each dimer, and every NH₂ on the same side of the row"}], "method": {"slab": "The slab was cut from the bulk crystal, with 7 atomic layers and an H-capped back. The lowest 2 layers and their H are held. The top's arrangement is the lowest in DFT of several that annealing with the learned potential PET-MAD-S proposed. The cell has r²SCAN+rVV10's own lattice constants. For this record DFT relaxed all but the 32 held atoms of the slab's 88 (Si₅₆N₄H₂₈), in a periodic cell of 10.87 by 10.87 Å at 90° (1.18 nm²) that is 27.5 Å high. Any DFT that went into making the slab beforehand, as for its lattice constants, was done in our DFT code, another plane-wave PAW code.", "dft": "Plane-wave PAW DFT in VASP 6.6.1, with a cutoff of 500 eV, a 2×2 mesh of k-points shifted from Γ by 0.5 and 0.5 of a step, Gaussian smearing of 0.01 eV and a dipole correction. Each gas is one molecule in a box, at the same cutoff. The PAW datasets are VASP's C_GW_new, H_GW, Mg, N_GW_new and Si, whose projectors are applied in real space on slabs. Structures were converged on r²SCAN+rVV10's own forces, to 0.03 eV/Å unless a doubt says otherwise, by our optimiser, in which a learned potential only chooses the next point. Each energy is then a single point from a fresh start, with its total moment held at a whole number. Where a closed shell on a slab had orbitals that polarise easily, or a narrow gap, a start with opposed moments was tried too, and a triplet if that won, if the gap was narrow or, in r²SCAN+rVV10, if one atom had filled and empty levels close together. A molecule with a small gap was tried at other total moments. Other methods began from r²SCAN+rVV10's moments, and on a slab kept an open shell's total. The lowest state is given, and that search can miss a lower one. The values in HSE06-D3(BJ), rev-vdW-DF2 and RPBE are such single points on r²SCAN+rVV10's structures, and not those methods' own minima or saddles. RPBE has no dispersion term, so can put a state that dispersion binds, as it does a large adsorbed molecule, far too high. Short launches in RPBE start each run, seed its spins, and print the charges of r²SCAN+rVV10's orbitals, which they then hold still. Their energies and forces, of which VASP can warn, aren't used.", "search": "Paths were searched with the potential PET-MAD (PET-MAD-S 1.6, learned from r²SCAN without spin), with D3(BJ) added. From 4 choices of reacting atoms it relaxed 200 poses with the bonds half made, tried to climb from 32 of them to saddles, and drove the bonds from 20 other starts, and found 48 paths, repeats included. The choices were of these sorts: at an NH₂ bonded to one Si, with that group's own hydrogen; at an NH₂ bonded to one Si, with that group's own hydrogen, from a start that also touches an NH₂ bonded to one Si. A second learned potential made 170 further searches for saddles and relaxed 200 poses of the adsorbed gas. The path that is given began as the second potential's proposal. 9 of the lowest paths were then tried in DFT. The record gives one that runs downhill from the gas if there is one, and otherwise the lowest, preferring those without side reactions. Each saddle has a negative curvature in DFT, and was followed down on both sides. A lower path, or another reaction altogether, may exist. Any barrier between the gas and the path's start wasn't searched for in DFT.", "zero_point_terms": "They are harmonic, from the vibrations of 15 atoms at and around the reacting bonds, with all the others held. Each is for r²SCAN+rVV10's own states, and needn't suit a method whose value is between others. None is given for a value whose free molecule isn't wholly among those atoms. DFT's are from central differences of 0.03 Å, which soften the turning of an X–H, so that a free H₂'s or HF's reads up to about 200i cm⁻¹. "}, "known_errors": ["This sort of step missed our check against measurements. Against 4 measured apparent activation energies, of silanes with silica's OH and of water with Al–CH₃, with zero-point terms added, r²SCAN+rVV10 was off by 0.27 eV on average (31% of their mean size), and too low in 2. On the same structures the error was 0.26 eV (30%) in HSE06-D3(BJ), 0.28 eV (33%) in rev-vdW-DF2, 0.48 eV (56%) in RPBE. Of 5 differences over 0.3 eV between those cases, r²SCAN+rVV10 had the right sign in 3, and was off by 0.45 eV (55%) on average. One reference was measured in supercritical CO₂, and one is our slope through two measured rates. No barrier of a metal precursor, or on a nitride, was checked. As a rough test of energies, one molecule's ligand exchanges in r²SCAN+rVV10 released this share of a whole cycle's measured heat, which includes the film's condensation: 72% for Al₂O₃. These checks, and any counts of repeated searches, are from calculations in our DFT code, another code. On our DFT code's structures for 81 cases, VASP's barriers and energies differed from that code's by a mean 0.016 eV in r²SCAN+rVV10 (1.4% of their mean size), by 0.009 eV or less in HSE06-D3(BJ) and RPBE (under 1%), and by 0.031 eV in rev-vdW-DF2 (3%). In the 38 quickest of 64 cases that were repeated whole, r²SCAN+rVV10's values differed by a median 0.013 eV (1%). But three of those searches ended with another path or site, and had values up to fourfold, or 1.5 eV, apart.", "In 97 random steps of this kind, searched with one potential, a second search with twice the tries found a path more than 0.1 eV lower, or one with no barrier, in 16, where barriers averaged 0.9 eV. Three slower ones hadn't ended, and neither search can find a mechanism that wasn't among its routes.", "In our DFT code, a finer k-mesh moved barriers and reaction energies by under 0.01 eV on average (under 1%), and by 0.17 eV at most.", "Energies are electronic ones, extrapolated to no smearing, with no zero-point, thermal or entropy terms and no spin–orbit coupling. They hold for this slab and coverage, and the slab's size wasn't varied for this case."], "reacting_bonds": {"site_and_mechanism": "at an NH₂ bonded to one Si, with that group's own hydrogen", "bonds_to_form": ["H87–C90", "Mg89–N86"], "bonds_to_break": ["N86–H87"], "bonds_free_to_break_or_stay": ["Mg89–C90", "Mg89–C91", "Mg89–C92", "Mg89–C93", "Mg89–C94"]}, "outcome": "One saddle was found on the path. The path's largest rise is from the path's start to the products apart.", "values": [{"quantity": "barrier", "definition": "The energy of the saddle less that of the path's start.", "eV": {"r²SCAN+rVV10": 0.83, "HSE06-D3(BJ)": 0.91, "rev-vdW-DF2": 0.77, "RPBE": 0.69}, "agreement": "The slab's 3 methods with dispersion span 0.14 eV, or 17% of r²SCAN+rVV10's value.", "zero_point_term_to_add_eV": {"r²SCAN+rVV10": -0.14}}, {"quantity": "saddle's energy from the gas", "definition": "The energy of the saddle less that of the reactants apart. It's negative where the saddle lies below the gas's level.", "eV": {"r²SCAN+rVV10": -0.1, "HSE06-D3(BJ)": -0.16, "rev-vdW-DF2": -0.16, "RPBE": 1.09}, "agreement": "The slab's 3 methods with dispersion agree on the sign, and span 0.06 eV. RPBE, without dispersion, has the opposite sign to r²SCAN+rVV10."}, {"quantity": "reverse barrier", "definition": "The energy of the saddle less that of the path's end.", "eV": {"r²SCAN+rVV10": 0.33, "HSE06-D3(BJ)": 0.4, "rev-vdW-DF2": 0.33, "RPBE": 0.48}, "agreement": "The slab's 3 methods with dispersion span 0.07 eV, or 21% of r²SCAN+rVV10's value.", "zero_point_term_to_add_eV": {"r²SCAN+rVV10": -0.11}}, {"quantity": "largest rise", "definition": "Each method's own largest rise from one state to a later one, between the reactants and the products, among the states that it calculated. In r²SCAN+rVV10 it's from the path's start to the products apart.", "eV": {"r²SCAN+rVV10": 0.89, "HSE06-D3(BJ)": 0.93, "rev-vdW-DF2": 0.78, "RPBE": 1.09}, "agreement": "The slab's 3 methods with dispersion span 0.15 eV, or 17% of r²SCAN+rVV10's value.", "zero_point_term_to_add_eV": {"r²SCAN+rVV10": -0.05}}, {"quantity": "adsorption energy", "definition": "The energy of the path's start less that of the reactants apart. It's negative where the gas binds, before it reacts. In that state a ligand has slipped on its centre (Mg89–C90, Mg89–C91 and Mg89–C94 parted). Only places near the reacting sites were searched.", "eV": {"r²SCAN+rVV10": -0.94, "HSE06-D3(BJ)": -1.07, "rev-vdW-DF2": -0.93, "RPBE": 0.4}, "agreement": "The slab's 3 methods with dispersion agree on the sign, and span 0.14 eV, or 15% of r²SCAN+rVV10's value. RPBE, without dispersion, has the opposite sign to r²SCAN+rVV10."}, {"quantity": "reaction energy", "definition": "The energy of the products apart less that of the reactants apart. It's negative where the step releases energy. The surface after was relaxed from this path's end, and may not be in its lowest form.", "eV": {"r²SCAN+rVV10": -0.04, "HSE06-D3(BJ)": -0.14, "rev-vdW-DF2": -0.15, "RPBE": 0.14}, "agreement": "The slab's 3 methods with dispersion agree on the sign, and span 0.11 eV. RPBE, without dispersion, has the opposite sign to r²SCAN+rVV10."}, {"quantity": "reaction energy before anything leaves", "definition": "The energy of the path's end less that of the reactants apart.", "eV": {"r²SCAN+rVV10": -0.43, "HSE06-D3(BJ)": -0.56, "rev-vdW-DF2": -0.48, "RPBE": 0.61}, "agreement": "The slab's 3 methods with dispersion agree on the sign, and span 0.13 eV, or 30% of r²SCAN+rVV10's value. RPBE, without dispersion, has the opposite sign to r²SCAN+rVV10."}, {"quantity": "desorption energy of what leaves", "definition": "The energy of the products apart less that of the path's end. It includes the surface's relaxation afterwards, and no barrier to it was searched for.", "eV": {"r²SCAN+rVV10": 0.39, "HSE06-D3(BJ)": 0.42, "rev-vdW-DF2": 0.34, "RPBE": -0.47}, "agreement": "The slab's 3 methods with dispersion agree on the sign, and span 0.08 eV, or 21% of r²SCAN+rVV10's value. RPBE, without dispersion, has the opposite sign to r²SCAN+rVV10.", "zero_point_term_to_add_eV": {"r²SCAN+rVV10": -0.02}}], "rate_constants": {"about": "log₁₀ of rates in s⁻¹ over one saddle at one site, by harmonic transition-state theory. Each takes its method's energies, and r²SCAN+rVV10's quantum vibrations of the atoms that the zero-point terms cover, with those under 50 cm⁻¹ raised to that. The spread is that of the methods with dispersion. It isn't the whole error, since tunnelling, other paths, anharmonic motion and the other atoms' entropy are left out. None is given where a barrier is too low for the theory, or from a molecule that the method binds by under 3kT. They haven't been checked against measurements, and aren't rates of growth or etching.", "tables": [{"of": "From the path's start over the saddle. The molecule can desorb instead, so this doesn't rank gases by how readily they react.", "rates": [{"celsius": 100, "log10_per_second": {"r²SCAN+rVV10": 3.5, "HSE06-D3(BJ)": 2.4, "rev-vdW-DF2": 4.3, "RPBE": null}, "spread_in_decades": 1.9}, {"celsius": 200, "log10_per_second": {"r²SCAN+rVV10": 5.5, "HSE06-D3(BJ)": 4.7, "rev-vdW-DF2": 6.2, "RPBE": null}, "spread_in_decades": 1.5}, {"celsius": 300, "log10_per_second": {"r²SCAN+rVV10": 6.8, "HSE06-D3(BJ)": 6.1, "rev-vdW-DF2": 7.4, "RPBE": null}, "spread_in_decades": 1.3}, {"celsius": 400, "log10_per_second": {"r²SCAN+rVV10": 7.8, "HSE06-D3(BJ)": 7.2, "rev-vdW-DF2": 8.2, "RPBE": null}, "spread_in_decades": 1.0}]}, {"of": "Backwards from the path's end over the saddle. The molecule can desorb instead, so this doesn't rank gases by how readily they react.", "rates": [{"celsius": 100, "log10_per_second": {"r²SCAN+rVV10": 9.1, "HSE06-D3(BJ)": 8.1, "rev-vdW-DF2": 9.1, "RPBE": null}, "spread_in_decades": 1.0}, {"celsius": 200, "log10_per_second": {"r²SCAN+rVV10": 9.7, "HSE06-D3(BJ)": 8.9, "rev-vdW-DF2": 9.7, "RPBE": null}, "spread_in_decades": 0.8}, {"celsius": 300, "log10_per_second": {"r²SCAN+rVV10": 10.1, "HSE06-D3(BJ)": 9.5, "rev-vdW-DF2": 10.1, "RPBE": null}, "spread_in_decades": 0.6}, {"celsius": 400, "log10_per_second": {"r²SCAN+rVV10": 10.4, "HSE06-D3(BJ)": 9.9, "rev-vdW-DF2": 10.4, "RPBE": null}, "spread_in_decades": 0.5}]}]}, "notes": ["A separate search over sites and conformers found no product of this equation alone that lies more than 0.05 eV below this path's.", "HSE06-D3(BJ)'s exact exchange is on VASP's coarser grid (PRECFOCK = Fast). "], "states": {"about": "All of these are r²SCAN+rVV10's, unless a key names another method. An atom's number is its place in the cell, and a bonded neighbour is any atom within about 1.3 times the sum of the covalent radii, which at a saddle can be a mere contact. Energies count from the surface before the step, with any arriving gas far away. An imaginary wavenumber is from DFT's curvature along a direction that the optimiser's model gave, so its size is roughly a lower limit. Stiff vibrations are the harmonic ones above 1300 cm⁻¹, of the atoms around the reacting bonds alone. A slab's gap and edges are those of the whole thin slab at its k-points, surface states and underside included, so they aren't the material's own. Those points omit Γ, so they can overstate even the slab's gap, and serve only to compare states. Where a molecule has no bound empty level, its LUMO is a state of its box. The dipole is the whole cell's, and is positive where its positive end is on top. Bader's charges are left out where their basins were doubtful, and on a slab with covalent bonds between like atoms, where their signs can mislead. Hirshfeld's are on another scale, and are usually several times smaller. ", "in_order": [{"state": "the surface before the step", "is": "a minimum", "lengths_Å": {"N86–H87": 1.01}, "stiff_vibrations_per_cm": [1567, 3480, 3567], "bonded_neighbours_Å": {"N86": "H88 1.01, H87 1.01, Si56 1.74", "H87": "N86 1.01"}, "hirshfeld_charges_e": {"N86": -0.3, "H87": 0.11}, "gap_eV": {"r²SCAN+rVV10": 1.52, "HSE06-D3(BJ)": 1.96}, "band_edges_from_the_vacuum_eV": {"r²SCAN+rVV10": {"highest_filled": -4.54, "lowest_empty": -3.02}, "HSE06-D3(BJ)": {"highest_filled": -4.84, "lowest_empty": -2.87}}, "dipole_e_Å": 0.43}, {"state": "the arriving gas", "is": "a molecule of MgC₁₀H₁₀", "lengths_Å": {"Mg89–C90": 2.32, "Mg89–C91": 2.32, "Mg89–C92": 2.32, "Mg89–C93": 2.32, "Mg89–C94": 2.32}, "bonded_neighbours_Å": {"Mg89": "10 C at 2.32 to 2.32", "C90": "H95 1.08, C91 1.42, C94 1.42, Mg89 2.32", "C91": "H96 1.08, C92 1.42, C90 1.42, Mg89 2.32", "C92": "H97 1.08, C91 1.42, C93 1.42, Mg89 2.32", "C93": "H98 1.08, C92 1.42, C94 1.42, Mg89 2.32", "C94": "H99 1.08, C90 1.42, C93 1.42, Mg89 2.32"}, "hirshfeld_charges_e": {"Mg89": 0.47, "C90": -0.1, "C91": -0.1, "C92": -0.1, "C93": -0.1, "C94": -0.1}, "homo_lumo_gap_eV": {"r²SCAN+rVV10": 5.28, "HSE06-D3(BJ)": 5.42}}, {"state": "the path's start", "is": "a minimum", "energy_eV": -0.94, "lengths_Å": {"H87–C90": 2.79, "Mg89–N86": 2.25, "N86–H87": 1.03, "Mg89–C90": 3.5, "Mg89–C91": 3.14, "Mg89–C92": 2.44, "Mg89–C93": 2.45, "Mg89–C94": 3.15}, "bonded_neighbours_Å": {"N86": "H88 1.02, H87 1.03, Si56 1.79, Mg89 2.25", "H87": "N86 1.03", "Mg89": "N83 2.25, N86 2.25, C103 2.38, C102 2.42, C104 2.42, C92 2.44, C93 2.45, C101 2.47, C100 2.47", "C90": "H95 1.08, C91 1.41, C94 1.41", "C91": "H96 1.08, C90 1.41, C92 1.41", "C92": "H97 1.08, C91 1.41, C93 1.43, Mg89 2.44", "C93": "H98 1.08, C94 1.41, C92 1.43, Mg89 2.45", "C94": "H99 1.08, C90 1.41, C93 1.41"}, "hirshfeld_charges_e": {"N86": -0.26, "H87": 0.1, "Mg89": 0.44, "C90": -0.11, "C91": -0.1, "C92": -0.11, "C93": -0.11, "C94": -0.1}, "gap_eV": {"r²SCAN+rVV10": 1.16, "HSE06-D3(BJ)": 1.67}, "dipole_e_Å": -0.21, "other_bonds_since_the_reactants": "N83–Mg89 formed"}, {"state": "the saddle", "is": "a saddle", "energy_eV": -0.1, "lengths_Å": {"H87–C90": 1.31, "Mg89–N86": 2.08, "N86–H87": 1.46, "Mg89–C90": 3.06, "Mg89–C91": 3.81, "Mg89–C92": 3.75, "Mg89–C93": 3.04, "Mg89–C94": 2.56}, "angles_deg": {"N86–H87–C90": 163, "Mg89–C90–H87": 48, "H87–N86–Mg89": 83, "C90–Mg89–N86": 61, "C91–Mg89–N86": 56, "C92–Mg89–N86": 72, "C93–Mg89–N86": 92, "C94–Mg89–N86": 89}, "imaginary_wavenumber_per_cm": 918, "bonded_neighbours_Å": {"N86": "H88 1.02, Si56 1.72, Mg89 2.08", "H87": "C90 1.31", "Mg89": "N86 2.08, N83 2.24, C101 2.39, C102 2.39, C103 2.39, C100 2.40, C104 2.40, C94 2.56", "C90": "H95 1.09, H87 1.31, C91 1.45, C94 1.46", "C91": "H96 1.08, C92 1.37, C90 1.45", "C92": "H97 1.08, C91 1.37, C93 1.43", "C93": "H98 1.08, C94 1.38, C92 1.43", "C94": "H99 1.09, C93 1.38, C90 1.46, Mg89 2.56"}, "hirshfeld_charges_e": {"N86": -0.34, "H87": 0.05, "Mg89": 0.44, "C90": -0.1, "C91": -0.06, "C92": -0.08, "C93": -0.05, "C94": -0.09}, "gap_eV": {"r²SCAN+rVV10": 1.53, "HSE06-D3(BJ)": 1.97}, "dipole_e_Å": 0.1, "other_bonds_since_the_reactants": "N83–Mg89 formed"}, {"state": "the path's end", "is": "a minimum", "energy_eV": -0.43, "lengths_Å": {"H87–C90": 1.1, "Mg89–N86": 2.01, "N86–H87": 2.76, "Mg89–C90": 3.66, "Mg89–C91": 3.93, "Mg89–C92": 3.79, "Mg89–C93": 3.39, "Mg89–C94": 3.3}, "bonded_neighbours_Å": {"N86": "H88 1.02, Si56 1.70, Mg89 2.01", "H87": "C90 1.10", "Mg89": "N86 2.01, N83 2.17, C100 2.36, C104 2.37, C101 2.38, C103 2.39, C102 2.41", "C90": "H95 1.10, H87 1.10, C91 1.49, C94 1.49", "C91": "H96 1.08, C92 1.35, C90 1.49", "C92": "H97 1.08, C91 1.35, C93 1.46", "C93": "H98 1.08, C94 1.35, C92 1.46", "C94": "H99 1.08, C93 1.35, C90 1.49"}, "hirshfeld_charges_e": {"N86": -0.41, "H87": 0.04, "Mg89": 0.45, "C90": -0.08, "C91": -0.04, "C92": -0.05, "C93": -0.04, "C94": -0.05}, "gap_eV": {"r²SCAN+rVV10": 1.51, "HSE06-D3(BJ)": 1.96}, "dipole_e_Å": 0.33, "other_bonds_since_the_reactants": "N83–Mg89 formed"}, {"state": "the surface after the step", "is": "a minimum", "lengths_Å": {"Mg89–N86": 1.99}, "stiff_vibrations_per_cm": [3461], "bonded_neighbours_Å": {"N86": "H88 1.02, Si56 1.69, Mg89 1.99", "Mg89": "N86 1.99, N83 2.16, C100 2.35, C104 2.35, C103 2.36, C101 2.36, C102 2.37"}, "hirshfeld_charges_e": {"N86": -0.43, "Mg89": 0.46}, "gap_eV": {"r²SCAN+rVV10": 1.51, "HSE06-D3(BJ)": 1.95}, "band_edges_from_the_vacuum_eV": {"r²SCAN+rVV10": {"highest_filled": -4.88, "lowest_empty": -3.37}, "HSE06-D3(BJ)": {"highest_filled": -5.18, "lowest_empty": -3.23}}, "dipole_e_Å": 0.22, "other_bonds_since_the_reactants": "N83–Mg89 formed"}, {"state": "the leaving gas", "is": "a molecule of C₅H₆", "lengths_Å": {"H87–C90": 1.1}, "bonded_neighbours_Å": {"H87": "C90 1.10", "C90": "H95 1.10, H87 1.10, C91 1.49, C94 1.50", "C91": "H96 1.08, C92 1.35, C90 1.49", "C92": "H97 1.08, C91 1.35, C93 1.46", "C93": "H98 1.08, C94 1.35, C92 1.46", "C94": "H99 1.08, C93 1.35, C90 1.50"}, "hirshfeld_charges_e": {"H87": 0.06, "C90": -0.07, "C91": -0.05, "C92": -0.06, "C93": -0.06, "C94": -0.05}, "homo_lumo_gap_eV": {"r²SCAN+rVV10": 4.14, "HSE06-D3(BJ)": 4.99}}]}, "structures": {"about": "Positions in Å of the reacting groups and the atoms that hold them, with the vacuum along +z. The slab is periodic in its plane, so two bonded atoms may be printed a cell apart. The minima and saddles are r²SCAN+rVV10's.", "the path's start": "Si56 0.51 2.16 14.96; N83 -2.41 0.05 16.64; N86 -0.04 2.41 16.64; H87 -0.83 3.08 16.71; H88 0.70 2.82 17.20; Mg89 -0.90 0.91 18.06; C90 -3.37 3.37 17.82; C91 -2.16 3.77 18.41; C92 -1.78 2.79 19.35; C93 -2.79 1.78 19.35; C94 -3.77 2.16 18.41; H95 -3.91 3.92 17.06; H96 -1.62 4.69 18.21; H97 -0.96 2.86 20.05; H98 -2.87 0.96 20.05; H99 -4.70 1.62 18.21; C100 0.58 0.42 19.98; C101 -0.42 -0.58 19.98; C102 -0.30 -1.32 18.78; C103 0.78 -0.78 18.04; C104 1.32 0.30 18.78; H105 0.76 1.14 20.76; H106 -1.14 -0.75 20.76; H107 -0.91 -2.17 18.50; H108 1.16 -1.16 17.10; H109 2.18 0.91 18.50", "the saddle": "Si56 0.47 2.16 15.05; N83 -2.45 0.05 16.61; N86 -0.09 2.37 16.67; H87 -1.35 3.02 17.03; H88 0.57 2.93 17.21; Mg89 -0.80 0.85 17.90; C90 -2.39 3.45 17.70; C91 -1.67 4.53 18.36; C92 -1.34 4.13 19.64; C93 -1.94 2.85 19.88; C94 -2.61 2.45 18.74; H95 -3.13 3.63 16.92; H96 -1.32 5.43 17.87; H97 -0.72 4.67 20.34; H98 -1.88 2.30 20.81; H99 -3.30 1.61 18.68; C100 0.37 0.48 19.96; C101 -0.69 -0.46 19.90; C102 -0.43 -1.33 18.81; C103 0.78 -0.92 18.20; C104 1.28 0.19 18.92; H105 0.47 1.28 20.69; H106 -1.54 -0.52 20.57; H107 -1.05 -2.17 18.52; H108 1.26 -1.40 17.36; H109 2.18 0.74 18.70", "the path's end": "Si56 0.42 2.19 15.09; N83 -2.56 0.07 16.56; N86 -0.23 2.39 16.65; H87 -2.79 3.39 16.98; H88 0.32 3.03 17.22; Mg89 -0.90 0.83 17.73; C90 -3.22 3.65 17.96; C91 -2.22 4.38 18.79; C92 -2.02 3.70 19.94; C93 -2.86 2.51 19.94; C94 -3.57 2.46 18.79; H95 -4.11 4.26 17.73; H96 -1.73 5.30 18.48; H97 -1.34 3.98 20.74; H98 -2.91 1.79 20.75; H99 -4.32 1.72 18.52; C100 -0.12 0.57 19.95; C101 -1.12 -0.42 19.75; C102 -0.64 -1.32 18.77; C103 0.64 -0.89 18.36; C104 0.97 0.28 19.10; H105 -0.17 1.40 20.65; H106 -2.06 -0.49 20.27; H107 -1.17 -2.19 18.40; H108 1.27 -1.36 17.62; H109 1.88 0.86 19.00"}, "run_times": ["search for the step's paths with the learned potential PET-MAD and D3(BJ) (109 atoms): 5,663 s on 16 vCPUs (AMD EPYC).", "first guesses at the step's saddles with the learned potential PET-MAD and D3(BJ) (109 atoms): 518 s on 16 vCPUs (AMD EPYC).", "searches for saddles and their ends with a learned potential, and not DFT, 3 runs (109 atoms): 28 to 183 s each on one shared H100.", "turning groups about their bonds, with no energies: 4 s on 4 vCPUs (AMD EPYC).", "relaxations with a learned potential, and not DFT, 2 runs (98 to 109 atoms): 32 to 43 s each on one shared H100.", "checks of the proposed structures with the learned potential PET-MAD and D3(BJ), 2 runs (109 atoms): 56 to 296 s each on 8 vCPUs (AMD EPYC).", "r²SCAN+rVV10 relaxation in VASP, with the learned potential PET-MAD choosing the steps, 11 runs (88 to 109 atoms): 308 to 984 s each on 32 vCPUs (AMD EPYC, Intel Xeon).", "r²SCAN+rVV10 single point in VASP, after a rough start in RPBE, 14 runs (88 to 109 atoms): 235 to 1,792 s each on 32 vCPUs (AMD EPYC, Intel Xeon).", "r²SCAN+rVV10 relaxation of a molecule in VASP, with the learned potential PET-MAD choosing the steps, 4 runs (11 to 21 atoms): 136 to 1,974 s each on 8 vCPUs (AMD EPYC, Intel Xeon).", "r²SCAN+rVV10 single point of a molecule in VASP, after a rough start in RPBE, 3 runs (11 to 21 atoms): 120 to 213 s each on 8 vCPUs (AMD EPYC, Intel Xeon).", "r²SCAN+rVV10 search for saddles and their ends in VASP, with the learned potential PET-MAD choosing the steps, 3 runs (109 atoms): 5,348 to 13,122 s each on 32 vCPUs (AMD EPYC, Intel Xeon).", "search for the lowest product with the learned potential PET-MAD and D3(BJ) (109 atoms): 525 s on 16 vCPUs (AMD EPYC).", "rev-vdW-DF2 single point of a molecule in VASP, after a rough start in RPBE, 2 runs (11 to 21 atoms): 155 to 194 s each on 8 vCPUs (AMD EPYC, Intel Xeon).", "RPBE single point of a molecule in VASP, after a rough start in RPBE, 2 runs (11 to 21 atoms): 50 to 142 s each on 8 vCPUs (AMD EPYC).", "HSE06-D3(BJ) single point of a molecule in VASP, after a rough start in RPBE, 2 runs (11 to 21 atoms): 106 to 111 s each on 8 vCPUs (AMD EPYC, Intel Xeon).", "rev-vdW-DF2 single point in VASP, after a rough start in RPBE, 5 runs (88 to 109 atoms): 269 to 883 s each on 16 vCPUs (AMD EPYC).", "RPBE single point in VASP, after a rough start in RPBE, 5 runs (88 to 109 atoms): 183 to 613 s each on 16 vCPUs (AMD EPYC).", "HSE06-D3(BJ) single point in VASP, after a rough start in RPBE, 5 runs (88 to 109 atoms): 883 to 2,491 s each on 32 vCPUs (AMD EPYC).", "r²SCAN+rVV10 force constants by finite differences in VASP, 5 runs (88 to 109 atoms): 1,516 to 13,207 s each on 32 vCPUs (AMD EPYC, Intel Xeon).", "r²SCAN+rVV10 force constants by finite differences in VASP, 2 runs (11 to 21 atoms): 1,972 to 4,943 s each on 8 vCPUs (AMD EPYC, Intel Xeon)."]}